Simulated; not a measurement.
{"series": "One layer on WSe₂, parallel, on a common lattice", "what_changes": "the upper layer", "about": "These values are gathered from the members' own records, and the series may have further members that aren't given here. A pair of members is compared in the methods that have both. The methods disagree on it if two put it in opposite orders, each by more than any stated margin, and it's otherwise too close to tell if one is within that margin. Signs are counted likewise. A percentage is null where the mean size is within the margin. Agreement between methods doesn't show that they're right.", "quantities": [{"quantity": "the size of the change in the potential's step between the two hollow stackings, in mV", "methods_and_checks": ["Plane-wave PAW DFT in VASP, for free-standing layers with static nuclei, each in its method's own structure. Any values in HSE06 or the RPA are instead single points on the r²SCAN+rVV10 structures. Each layer's type of structure is assumed, and it may never have been made in that form. r²SCAN+rVV10's steps are 10% off measured ones in bilayers and 20% in thicker stacks, for BN and dichalcogenides. It puts MoS₂'s above those of WS₂, MoSe₂ and WSe₂, where the one study of all four puts it lowest. Barriers, binding energies and gaps weren't checked against measurements, and the one wall's width that was is 51% too large. "], "members": [{"member": "H-MoSTe (S–Mo–Te from the bottom)", "r²SCAN+rVV10": 132.1, "LDA": 194.1, "HSE06-D3(BJ)": 125.7}, {"member": "H-MoSTe (Te–Mo–S from the bottom)", "r²SCAN+rVV10": 67.3, "LDA": 91.8, "HSE06-D3(BJ)": 65.0}, {"member": "H-WSTe (S–W–Te from the bottom)", "r²SCAN+rVV10": 128.0, "LDA": 186.2, "HSE06-D3(BJ)": 119.1}, {"member": "H-WSTe (Te–W–S from the bottom)", "r²SCAN+rVV10": 66.7, "LDA": 91.9, "HSE06-D3(BJ)": 63.5}, {"member": "MoSSe (Se–Mo–S from the bottom)", "r²SCAN+rVV10": 82.5, "LDA": 117.3, "HSE06-D3(BJ)": 78.5}, {"member": "MoSSe (S–Mo–Se from the bottom)", "r²SCAN+rVV10": 114.7, "LDA": 172.8, "HSE06-D3(BJ)": 107.8}, {"member": "MoSe₂", "r²SCAN+rVV10": 95.5, "LDA": 136.3, "HSE06-D3(BJ)": 90.9}, {"member": "WSSe (Se–W–S from the bottom)", "r²SCAN+rVV10": 81.8, "LDA": 115.4, "HSE06-D3(BJ)": 76.7}, {"member": "WSSe (S–W–Se from the bottom)", "r²SCAN+rVV10": 112.7, "LDA": 164.7, "HSE06-D3(BJ)": 103.8}, {"member": "WSe₂", "r²SCAN+rVV10": 95.4, "LDA": 133.5, "HSE06-D3(BJ)": 89.4}], "agreement": {"margin": 1.0, "all methods": {"on_each_member's_sign": {"agree": 10, "disagree": 0}, "on_each_pair's_order": {"agree": 42, "disagree": 0, "too_close_to_tell": 3}}, "LDA against r²SCAN+rVV10": {"on_each_member's_sign": {"agree": 10, "disagree": 0}, "on_each_pair's_order": {"agree": 42, "disagree": 0, "too_close_to_tell": 3}, "mean_difference": 42.7, "mean_absolute_difference_as_percent_of_the_mean_size": 43.7, "mean_absolute_difference_in_changes_between_members_as_percent_of_their_mean_size": 58.7}, "HSE06-D3(BJ) against r²SCAN+rVV10": {"on_each_member's_sign": {"agree": 10, "disagree": 0}, "on_each_pair's_order": {"agree": 42, "disagree": 0, "too_close_to_tell": 3}, "mean_difference": -5.63, "mean_absolute_difference_as_percent_of_the_mean_size": 5.8, "mean_absolute_difference_in_changes_between_members_as_percent_of_their_mean_size": 9.5}}}, {"quantity": "the barrier to sliding out of the lower hollow, in meV per cell"}, {"quantity": "the binding energy, in meV/Å²"}, {"quantity": "the spacing in the lower hollow, in Å", "methods_and_checks": ["Plane-wave PAW DFT in VASP, for free-standing layers with static nuclei, each in its method's own structure. Any values in HSE06 or the RPA are instead single points on the r²SCAN+rVV10 structures. Each layer's type of structure is assumed, and it may never have been made in that form. r²SCAN+rVV10's steps are 10% off measured ones in bilayers and 20% in thicker stacks, for BN and dichalcogenides. It puts MoS₂'s above those of WS₂, MoSe₂ and WSe₂, where the one study of all four puts it lowest. Barriers, binding energies and gaps weren't checked against measurements, and the one wall's width that was is 51% too large. "], "members": [{"member": "H-MoSTe (S–Mo–Te from the bottom)", "r²SCAN+rVV10": 3.104, "LDA": 2.873}, {"member": "H-MoSTe (Te–Mo–S from the bottom)", "r²SCAN+rVV10": 3.48, "LDA": 3.26}, {"member": "H-WSTe (S–W–Te from the bottom)", "r²SCAN+rVV10": 3.13, "LDA": 2.909}, {"member": "H-WSTe (Te–W–S from the bottom)", "r²SCAN+rVV10": 3.474, "LDA": 3.252}, {"member": "MoSSe (Se–Mo–S from the bottom)", "r²SCAN+rVV10": 3.296, "LDA": 3.087}, {"member": "MoSSe (S–Mo–Se from the bottom)", "r²SCAN+rVV10": 3.147, "LDA": 2.911}, {"member": "MoSe₂", "r²SCAN+rVV10": 3.266, "LDA": 3.053}, {"member": "WSSe (Se–W–S from the bottom)", "r²SCAN+rVV10": 3.311, "LDA": 3.106}, {"member": "WSSe (S–W–Se from the bottom)", "r²SCAN+rVV10": 3.168, "LDA": 2.948}, {"member": "WSe₂", "r²SCAN+rVV10": 3.28, "LDA": 3.078}], "agreement": {"margin": 0.005, "all methods": {"on_each_member's_sign": {"agree": 10, "disagree": 0}, "on_each_pair's_order": {"agree": 44, "disagree": 0, "too_close_to_tell": 1}}, "LDA against r²SCAN+rVV10": {"on_each_member's_sign": {"agree": 10, "disagree": 0}, "on_each_pair's_order": {"agree": 44, "disagree": 0, "too_close_to_tell": 1}, "mean_difference": -0.218, "mean_absolute_difference_as_percent_of_the_mean_size": 6.7, "mean_absolute_difference_in_changes_between_members_as_percent_of_their_mean_size": 8.2}}}, {"quantity": "the gap in the hollow that is lower in r²SCAN+rVV10, in eV", "methods_and_checks": ["Plane-wave PAW DFT in VASP, for free-standing layers with static nuclei, each in its method's own structure. Any values in HSE06 or the RPA are instead single points on the r²SCAN+rVV10 structures. Each layer's type of structure is assumed, and it may never have been made in that form. r²SCAN+rVV10's steps are 10% off measured ones in bilayers and 20% in thicker stacks, for BN and dichalcogenides. It puts MoS₂'s above those of WS₂, MoSe₂ and WSe₂, where the one study of all four puts it lowest. Barriers, binding energies and gaps weren't checked against measurements, and the one wall's width that was is 51% too large. "], "members": [{"member": "H-MoSTe (S–Mo–Te from the bottom)", "r²SCAN+rVV10": 0.49, "LDA": 0.278, "HSE06": 0.8}, {"member": "H-MoSTe (Te–Mo–S from the bottom)", "r²SCAN+rVV10": 0.931, "LDA": 1.011, "HSE06": 1.277}, {"member": "H-WSTe (S–W–Te from the bottom)", "r²SCAN+rVV10": 0.749, "LDA": 0.505, "HSE06": 1.079}, {"member": "H-WSTe (Te–W–S from the bottom)", "r²SCAN+rVV10": 0.822, "LDA": 1.053, "HSE06": 1.158}, {"member": "MoSSe (Se–Mo–S from the bottom)", "r²SCAN+rVV10": 1.282, "LDA": 1.257, "HSE06": 1.664}, {"member": "MoSSe (S–Mo–Se from the bottom)", "r²SCAN+rVV10": 0.748, "LDA": 0.778, "HSE06": 0.995}, {"member": "MoSe₂", "r²SCAN+rVV10": 1.332, "LDA": 1.202, "HSE06": 1.712}, {"member": "WSSe (Se–W–S from the bottom)", "r²SCAN+rVV10": 1.479, "LDA": 1.336, "HSE06": 1.854}, {"member": "WSSe (S–W–Se from the bottom)", "r²SCAN+rVV10": 1.049, "LDA": 1.042, "HSE06": 1.353}, {"member": "WSe₂", "r²SCAN+rVV10": 1.548, "LDA": 1.298, "HSE06": 1.929}]}]}